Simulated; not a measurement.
{"fragment": "Zn(C2H5)2F", "formula": "ZnC4H10F", "face": "Mo(110)", "about": "Part of a network of reactions for the thermal atomic layer deposition of Mo on itself. The slab was cut from the crystal at rev-vdW-DF2's lattice (a = 3.149 Å), and is 6.7 Å thick, with its lowest 50% of atoms held. In rev-vdW-DF2's tests of this slab with Cl, CO and an adatom, a finer k-mesh than the energies' moved an energy of adsorption by up to 0.03 eV (1.5%), a wider cell (where the site was the same) by 0.02 eV (0.8%), and more held layers by 0.02 eV (0.9%), where the percentages are of those energies' mean size. ", "method": "Plane-wave PAW DFT. rev-vdW-DF2 made the structures and vibrations, from starts that learned potentials proposed, and r²SCAN+rVV10, optB88-vdW and RPBE are single points on those structures. optB88-vdW is close kin to rev-vdW-DF2, so their agreement shows little, and RPBE has no dispersion, so it binds large fragments too weakly. A star marks what is adsorbed. Each fragment is alone in its cell on a clean face, where a film that grows is crowded and rough. Energies are electronic, with no zero-point energy unless they say so. The slab is Mo64, with its lowest 32 atoms held, in a cell of 1.12 nm² by 25 Å, with a dipole correction. Its k-mesh is 2×2 shifted for structures and 3×3 for energies, which are extrapolated from a Gaussian smearing of 0.2 eV. Each energy had a search for lower electronic states. rev-vdW-DF2's also tested for a magnet, and the other methods have spin only where it found one. Free molecules and solids were relaxed in rev-vdW-DF2 too, in cells and meshes of their own, and each method has one cutoff for them and the slab. Atoms count as bonded within 1.22 times the sum of their covalent radii plus 0.1 Å, and hollows of different stacking aren't told apart. Wavenumbers are with the slab held still, so by the reduced mass the stretch of a bond to one of its atoms is too low, by up to about half where that atom is much the lighter.", "search": "The learned potential PET-MAD relaxed 112 starts, which were made by docking it at random sites. It then tried 96 changes to the lowest. Another learned potential relaxed 144 more starts. DFT relaxed 6 of the proposed structures. Its state came from none of those searches' starts, but from a second search or a saddle's descent.", "known_errors": ["Against 9 binding energies of H, O and small molecules on Ru, Rh and Ir, derived from measurements, the mean absolute error was 0.33 eV (29% of the mean size) in rev-vdW-DF2, 0.49 (43%) in r²SCAN+rVV10, 0.33 (29%) in optB88-vdW and 0.29 (25%) in RPBE. In rev-vdW-DF2, all of them were too strong. RPBE's error is mostly that of NH₃ and two alkanes, which it binds too weakly or not at all. In rev-vdW-DF2, 7 differences between them of over 0.2 eV (0.61 on average) were 25% off, and 100% had the right sign. So rev-vdW-DF2 missed our pass mark (0.2 eV and 25%, with differences under 50% off and 85% right in sign). Trends between faces are barely tested. No measured case had a halogen, a precursor or a large ligand, or was on Mo or a compound.", "In all 26 whole reactions that were checked against tabulated enthalpies (of metal halides, carbonyls and RuO₄), all four methods put the way from the gaseous precursor to the film too far uphill, by a mean 1.6 to 1.9 eV a molecule (47% to 57% of the mean size). Their spread doesn't show this error, and how it's shared among the steps is unknown.", "A random 75 early fragments were searched again, about three times as hard and from another seed. In rev-vdW-DF2 that found a state over 0.1 eV lower (3% of a mean formation energy) in 6 of them, by at most 0.8 eV. The larger ones among them had had about 50 to 65 starts on PET-MAD, where later ones have 112."], "first_starts_that_became_something_else_on_PET-MAD": {"Zn(C2H5)2* + F*": 60, "Zn(C2H5)* + C2H5* + F*": 33, "Zn(C2H5)F* + C2H5*": 3, "ZnF* + 2 C2H5*": 2}, "formation_energy_eV": {"reaction": "Zn(solid) + 4 CH4(g) + HF(g) → Zn(C2H5)2F* + 3.5 H2(g)", "rev-vdW-DF2": 0.98, "r²SCAN+rVV10": 0.95, "optB88-vdW": 0.86, "RPBE": 2.78, "range": "1.92 eV, 138% of their mean size (0.12 eV without RPBE)", "signs": "agree"}, "in_rev-vdW-DF2": {"bonded": "Zn to 3 Mo; C to 1 Mo (×2); F to 1 Mo", "bonds_to_the_slab_Å": {"Zn1–Mo(s)": [2.66, 2.66, 2.94], "C2–Mo(s)": [2.62], "C9–Mo(s)": [2.62], "F16–Mo(s)": [2.0]}, "own_bonds_Å": {"Zn1–C2": 2.02, "C2–C5": 1.53, "Zn1–C9": 2.02, "C9–C12": 1.53}, "bader_charge_e": -0.92, "bader_charges_e": {"Zn1": 0.56, "C2": -0.36, "C5": 0.04, "C9": -0.36, "C12": 0.04, "F16": -0.7}, "work_function_eV": {"clean": 4.84, "with_it": 4.26}, "d_band_centre_of_the_bonded_atoms_when_clean_eV": -0.21, "largest_move_of_a_slab_atom_Å": 0.11, "wavenumbers_cm-1": "38 46 51 77 85 104 111 122 134 149 158 194 231 248 251 412 435 440 482 510 858 872 930 933 991 991 1147 1148 1164 1169 1337 1340 1350 1351 1389 1392 1420 1422 2602 2607 2798 2807 2919 2920 2937 2940 2995 2997", "poses_and_their_eV_above_it_on_the_structures_mesh": [["Zn to 3 Mo; C to 1 Mo (×2); F to 1 Mo", 0.0], ["Zn to 3 Mo; C to 1 Mo; H to 1 Mo; F to 1 Mo", 0.07]], "structure_Å": "Zn1 0.00 0.00 2.20; C2 -1.22 -1.53 2.70; H3 -1.78 -0.98 3.48; H4 -2.06 -1.84 2.02; C5 -0.54 -2.78 3.26; H6 0.03 -3.33 2.48; H7 -1.27 -3.48 3.68; H8 0.20 -2.53 4.03; C9 1.04 1.66 2.69; H10 1.04 2.56 2.02; H11 0.34 1.99 3.48; C12 2.45 1.44 3.24; H13 3.15 1.09 2.45; H14 2.48 0.66 4.01; H15 2.88 2.37 3.66; F16 2.01 -1.42 2.05; Mo(s) -1.07 -1.23 0.10; Mo(s) 1.68 -1.19 0.10; Mo(s) 0.80 1.42 0.09"}, "doubts": ["Some of these results are doubtful; see the notes after them."], "notes_on_the_results": {"doubts": ["In DFT 4 of its 6 starts didn't stay whole, and the lowest of those became Zn(C2H5)* + C2H5* + F*, so this minimum may be a high and short-lived one, whose energy is no guide to how strongly the face binds it."]}, "run_times": ["a search for a fragment's poses with the learned potential PET-MAD (80 atoms): 1,220 s on 16 vCPUs (Intel Xeon).", "relaxations with a learned potential, and not DFT (80 atoms): 32 s on one shared H100.", "rev-vdW-DF2 relaxation of a slab, 7 runs (64 to 80 atoms): 29 to 927 s each on 16 vCPUs (AMD EPYC, Intel Xeon).", "rev-vdW-DF2 single point on a slab, with a search for lower electronic states, 4 runs (64 to 80 atoms): 20 to 1,069 s each on 16 vCPUs (AMD EPYC, Intel Xeon).", "r²SCAN+rVV10 single point on a slab, with a search for lower electronic states, 2 runs (64 to 80 atoms): 166 to 230 s each on 16 vCPUs (AMD EPYC).", "optB88-vdW single point on a slab, with a search for lower electronic states, 2 runs (64 to 80 atoms): 41 to 95 s each on 16 vCPUs (AMD EPYC).", "RPBE single point on a slab, with a search for lower electronic states, 2 runs (64 to 80 atoms): 45 to 144 s each on 16 vCPUs (AMD EPYC, Intel Xeon).", "rev-vdW-DF2 force constants of an adsorbate by finite differences in the DFT code, 3 runs (80 atoms): 482 to 672 s each on 16 vCPUs (AMD EPYC)."]}